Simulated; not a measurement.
{"formula": "Ba12PtAu5", "space_group": "C2/m", "property": "magnetic ground state among collinear orders", "method": {"name": "r²SCAN+rVV10", "program": "dft", "known_error": "On metals with no moment on V to Ni or in an f shell in our tests, it told rightly whether a magnet has a net moment or is an antiferromagnet in 4 of 7, gave moments to 7 of 18 that have no magnetic order, and made weak magnets' moments several times too large. Its competing phases and elements may have used any of our builds. Put on one zero, their energies agreed within 0.13 meV per atom in nine of ten, but about one magnetic run in fifty ended in another state."}, "notes": ["The values with spin–orbit coupling rest on a further run, with no atom moved and the spins started along c. All the others leave it out.", "The polarisation is averaged over about 0.1 eV.", "r²SCAN+rVV10 can give a metal moments that are too large, or that the real one lacks, and can choose the wrong order."], "caution": "Some of these results are doubtful; see the notes after them.", "values": {"magnetic_order": "ferromagnetic", "kind_of_order_is_decided_in_this_method": false, "net_moment_μB_per_formula_unit": 1.07, "magnetisation_T": 0.015, "spin_polarisation_at_fermi_level_percent": 15, "with_spin_orbit": {"net_spin_moment_μB_per_formula_unit": 0.52}, "without_it_on_the_same_k_points": {"net_spin_moment_μB_per_formula_unit": 0.17}, "list_of_orders": [{"order": "parallel spins", "energy_meV_per_magnetic_atom": 0}, {"order": "no moments", "energy_meV_per_magnetic_atom": 53}]}, "structure": {"cell": {"a": 8.11, "b": 14.044, "c": 15.209, "beta": 100.22}, "sites": [["Ba", "4i", 0.1272, 0, 0.3818], ["Ba", "4i", 0.2818, 0, 0.8844], ["Ba", "8j", 0.1987, 0.1601, 0.1155], ["Ba", "8j", 0.1264, 0.3335, 0.3785], ["Pt", "2a", 0, 0, 0], ["Au", "2d", 0, 0.5, 0.5], ["Au", "4g", 0, 0.3333, 0], ["Au", "4h", 0, 0.168, 0.5]], "relaxed_in": "r²SCAN+rVV10", "starting_structure": "a calculated one from the Alexandria database"}, "ground_state": {"method": "r²SCAN+rVV10", "program": "dft", "energy_above_hull_meV_per_atom": 19}, "notes_on_the_results": {"notes": ["A rougher run with slight opposed spins ended close enough in energy to parallel spins that those may not be the lowest, so the kind of order isn't decided.", "By their coarse meshes of k-points, the list's energies can be several meV off.", "The moment lies between the atoms.", "This is the lowest state found from ten collinear starts. The list's distances and energies, per Pt, are from rougher runs with fewer k-points, on the structure relaxed from parallel spins. With the two compared states relaxed and with the full k-points, the best other state lies 35 meV per Pt higher. Most of the moment lies outside the spheres of the atoms that count as magnetic, so these energies aren't couplings between those atoms' spins. One rougher run, whose opposed spins are slight within the atomic spheres, ended 17.2 meV per Pt above parallel spins, and isn't counted among the other states. So parallel spins may lead by less or not at all.", "Its states at the Fermi level have no value with spin–orbit coupling, since the ground state and the further runs with it and without it don't all have the same net moment, which may or may not be the coupling's doing."]}}